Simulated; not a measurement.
{"formula": "Ba3ScTi2O8", "space_group": "P-3m1", "property": "magnetic ordering temperature, exchange couplings and magnons", "method": {"name": "r²SCAN linear response, with a classical Monte Carlo", "program": "The DFT code and UppASD 6.0.2"}, "notes": ["These values belong to the calculated collinear order, which may well not be the real one, and another order would have others.", "The spins are turned slightly, with all the electrons free to relax, and the energy is mapped on E = −Σ J e·e over pairs of unit vectors, so a positive J favours parallel spins.", "The response leaves out the U with which the crystal was relaxed.", "The Curie–Weiss temperature is much rougher than an ordering temperature, and can have the wrong sign where couplings compete.", "A coupling's neighbours are the number of such pairs that an atom of its first site has, on average.", "The remaining notes are on the crystal's structure and ground state.", "r²SCAN+U can choose the wrong magnetic order, or give one to a crystal that really has none."], "caution": "Some of these results are doubtful; see the notes after them.", "structure": {"cell": {"a": 5.851, "c": 7.506}, "sites": [["Ba", "1a", 0, 0, 0], ["Ba", "2d", "1/3", "2/3", 0.3484], ["Sc", "1b", 0, 0, 0.5], ["Ti", "2d", "1/3", "2/3", 0.7819], ["O", "2d", "1/3", "2/3", 0.0197], ["O", "6i", 0.1665, 0.8335, 0.6756]], "relaxed_in": "r²SCAN+U (U = 1.4 eV on Ti)", "starting_structure": "a calculated one from the Alexandria database"}, "values": {"curie_temperature_K": 74, "mean_field_temperature_K": 222, "curie_weiss_temperature_K": 212, "model_keeps_the_order": true, "magnon_bandwidth_meV": 755, "mean_spins_with_what_they_induce_μB": {"Sc": 0.31, "Ti": 0.33}, "chief_couplings": [{"pair": "Sc–Ti", "distance_Å": 3.99, "neighbours": 6, "J_meV": 15.8}, {"pair": "Sc–Ti", "distance_Å": 7.08, "neighbours": 6, "J_meV": -2.5}, {"pair": "Ti–Ti", "distance_Å": 4.7, "neighbours": 3, "J_meV": 0.7}, {"pair": "Ti–Ti", "distance_Å": 5.42, "neighbours": 3, "J_meV": 1.4}, {"pair": "Ti–Ti", "distance_Å": 5.85, "neighbours": 6, "J_meV": -0.5}, {"pair": "Ti–Ti", "distance_Å": 7.97, "neighbours": 3, "J_meV": 2.9}, {"pair": "Sc–Sc", "distance_Å": 5.85, "neighbours": 6, "J_meV": -0.9}]}, "ground_state": {"method": "r²SCAN+U", "program": "dft", "energy_above_hull_meV_per_atom": 95, "magnetic_order": "ferromagnetic", "kind_of_order_is_decided_in_this_method": false}, "notes_on_the_results": {"notes": ["No d or f shell in it has a moment of over 0.25 μB, so the model takes the atoms with the largest moments for its spins. Such moments needn't act as rigid spins, so its temperatures may be far off.", "An oxide or a halide without a gap is often a false metal, whose couplings can be far from the real crystal's.", "In this calculation it is a metal.", "All of one atom's couplings add up to: Sc +73.4, Ti +46.7 meV. The model fades them out between 12 and 24 Å, and each sum is of the faded ones, though the chief couplings are given whole.", "In the model this order is stable against every small turn, so no spiral, canting or other order lies lower.", "Moments this small change their size as they turn, which the model leaves out, so the temperatures may be wrong by a factor of two or more.", "The magnons are from linear spin-wave theory without anisotropy, and the stiffness D of ħω = Dq² is 180 meV Å², the geometric mean of three principal values that run from 29 to 450. That is an exchange stiffness A of 0.31 pJ/m. But the long waves depend too much on distant couplings for that to be given as a value. The higher magnons would be broadened by the electrons' spin flips. The model holds these small moments at a fixed size, so its magnons may be far off.", "The response is on a k-mesh of 525 points, with a smearing of 0.1 eV.", "A metal's distant couplings converge slowly. In our test on 142 metals of up to 16 atoms, by the force theorem, a k-mesh 1.5 times as fine, with the couplings faded out by 36 Å, changed the mean-field temperature by a median 1%. It changed those stiffnesses and magnon speeds that we would give as values by a median 3%, and one in ten by over 14%, and it reversed the order's stability against small turns in 9 of the metals.", "The remaining notes are on the crystal's structure and ground state.", "The lowest calculated mixture of competing phases rests on the fitted energy of Ti, with which that metal's compounds are usually off by 0.1 eV for each of its atoms, and seldom by over 0.3. Alloys and other metal-rich compounds of Ti are left out in r²SCAN+U, and one of them might lower the mixture.", "The magnetic order is undecided, since the lowest states are too close to rank with confidence.", "The Sc and Ti ions lie on a symmetry axis and, by a rough count from the net moment, may have their d level partly filled, and no run started from a Jahn–Teller distortion that alternates from ion to ion. So r²SCAN+U could have missed a gap that needs such a distortion, or an order of the orbitals or charges.", "The ground state's Fermi level lies about 0.5 eV above a gap of about 4.2 eV, with 1 electron between them for every 14 atoms.", "The crystal comes out as a metal with its U, which suits insulators: a U favours moments, and an order of charges or orbitals that would open a gap can be missed."]}, "run_times": {"this_property": ["r²SCAN single point (14 atoms, 100 k-points, spin-polarised, light settings): 26 s on 4 vCPUs (Intel Xeon).", "r²SCAN single point with exchange couplings (14 atoms, 525 k-points, spin-polarised): 8.9 min on 8 vCPUs (Intel Xeon).", "UppASD, classical Heisenberg Monte Carlo temperature scan with the model's ground state and spin waves (3 spins and 1,152 couplings per cell, supercells of some thousands of spins): 9.2 min on 2 vCPUs (AMD EPYC).", "Together these used 92 vCPU-minutes."]}}